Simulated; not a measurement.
{"material": "amorphous Si₇₉Ca₂₁ oxynitride with 32% N", "family": "silicate glasses and oxynitrides", "design": {"base": "Si", "second": "Ca", "second_percent": 21, "third": null, "third_percent": 0, "fourth": null, "fourth_percent": 0, "nitrogen": 32}, "nominal_atomic_percent": {"Ca": 8.26, "N": 19.42, "O": 41.26, "Si": 31.06}, "method": "One cell of this glass, which learned potentials quenched from the melt and DFT then relaxed. One cell's values scatter about the glass's. Springs kept the hot anions from pairing. So fast a quench leaves more disorder than a real glass has, and the composition may really crystallise or unmix. VASP then calculated the cells in r²SCAN+rVV10 at one k-point, without spin. A learned potential proposes how the ions follow a strain or a field, and directions in which it slides are pinned. That can leave one cell's modulus a fifth too high. The moduli are Voigt's averages, an upper bound. Neighbours are counted within 1.32 times the cation's usual distance to its three nearest anions, and their means are over the cations. The mean bond length averages each kind of bond's median. The formation energy is from the elements' crystals and molecules, with no correction. The electrons' responses are plain r²SCAN's. The spectrum is of independent electrons on a finer mesh, with the empty bands raised by HSE06's shift. Tauc's line is fitted where α is 30,000 to 200,000 per cm, and no gap is given where it ends well below the cells' lowest transitions. The index is at 633 nm, from ε∞ in a finite field, with that spectrum's dispersion.", "check_against_measurements": {"summary": "Against measurements on dense films and bulk glasses of oxides and oxynitrides, this method's mean error, and its root-mean-square error in a change, were: density 1% low and 5% (45 cases); Young's modulus 18% low and 21% (29 cases); index 1% high and 3% (34 cases); dielectric constant κ 3% low and 37% (76 cases); Tauc gap 13% low and 23% (31 cases, and 1 with no value). Over amorphous materials of all sorts, they were 1% high and 2% for 50 bond lengths, and 1% high and 13% for 53 coordination numbers. No formation energy or thermal conductivity was compared.", "properties": {"density": {"bar": "met", "least_change_taken_as_resolved": "12%"}, "Young's modulus": {"bar": "missed, with an error in a change of 21% (23% among films), against a bar of 11% and 64% for predicting no change", "least_change_taken_as_resolved": "26%"}, "refractive index": {"bar": "missed, with an error in a change of 4.1% among films, against a bar of 3.5% and 19% for predicting no change", "least_change_taken_as_resolved": "7%"}, "dielectric constant κ": {"bar": "missed, with an error in a change of 37% (45% among films), against a bar of 15% and 90% for predicting no change", "least_change_taken_as_resolved": "57%"}, "Tauc gap": {"bar": "missed, with an error in a change of 23%, against a bar of 9% and 39% for predicting no change", "least_change_taken_as_resolved": "26%"}, "mean bond length": {"bar": "missed, with an error in a change of 2.7% among films, against a bar of 2% and 22% for predicting no change", "least_change_taken_as_resolved": "4%"}, "mean coordination number": {"bar": "missed, with an error in a change of 13% (15% among films), against a bar of 10% and 69% for predicting no change", "least_change_taken_as_resolved": "17%"}}}, "atoms_in_the_cell": {"Ca": 8, "N": 20, "O": 42, "Si": 32}, "density_g_per_cm3": 2.735, "youngs_modulus_gpa": 122.44, "mean_coordination": 4.45, "mean_bond_length_angstrom": 1.905, "formation_energy_ev_per_atom": -2.42, "static_dielectric_constant": 6.791, "refractive_index": 1.708, "tauc_gap_ev": 5.832, "bulk_modulus_gpa": 80.411, "shear_modulus_gpa": 49.124, "electronic_dielectric_constant": 2.861, "hse06_gap_between_levels_at_gamma_ev": 4.505, "failures": [], "structure_from_the_learned_potential": {"cubic_cell_side_angstrom": 10.975, "positions_angstrom": {"Ca": [[6.13, 7.908, 0.076], [2.314, 6.763, 0.506], [0.358, 5.071, 8.588], [0.481, 1.717, 6.536], [4.109, 2.943, 8.319], [0.61, 2.854, 2.412], [7.581, 0.491, 9.72], [8.122, 10.21, 5.484]], "N": [[8.549, 6.693, 3.902], [5.206, 1.685, 1.787], [4.815, 9.916, 5.852], [0.119, 5.722, 3.934], [6.97, 0.501, 7.24], [8.286, 4.696, 10.144], [0.061, 8.967, 8.279], [2.849, 8.966, 7.687], [6.86, 6.053, 6.249], [6.184, 4.442, 8.056], [10.12, 0.623, 9.627], [2.732, 5.427, 4.811], [8.819, 8.158, 6.401], [9.24, 1.294, 5.987], [7.472, 3.101, 5.838], [6.331, 2.501, 10.135], [5.397, 9.97, 0.834], [6.95, 6.953, 9.125], [3.98, 0.7, 7.505], [2.414, 1.685, 1.715]], "O": [[1.028, 1.626, 4.322], [8.612, 7.241, 0.104], [9.589, 6.725, 8.696], [8.223, 8.734, 2.083], [9.829, 3.5, 4.38], [6.539, 8.436, 4.189], [3.529, 0.678, 3.877], [1.567, 9.99, 3.402], [4.961, 4.116, 5.713], [0.724, 4.321, 6.155], [9.562, 5.029, 1.726], [10.942, 2.919, 8.36], [2.008, 7.409, 2.976], [1.944, 10.776, 5.825], [9.435, 5.491, 6.127], [2.737, 9.082, 1.196], [3.754, 3.207, 3.568], [3.224, 0.123, 10.539], [10.154, 1.226, 1.908], [1.329, 6.779, 6.863], [1.592, 6.994, 9.386], [4.013, 8.515, 10.078], [4.694, 6.997, 7.877], [4.036, 8.875, 3.482], [10.271, 9.306, 0.131], [7.581, 0.418, 1.307], [4.418, 6.554, 0.939], [10.465, 3.286, 10.899], [6.661, 6.682, 2.0], [6.046, 10.715, 3.44], [3.838, 2.772, 10.679], [8.205, 2.906, 1.236], [5.006, 5.479, 3.439], [2.728, 4.609, 7.618], [8.089, 1.674, 3.528], [1.904, 5.016, 2.085], [1.52, 1.962, 10.083], [5.63, 4.268, 1.153], [8.206, 2.593, 8.403], [5.53, 9.563, 8.351], [8.757, 9.357, 8.976], [10.439, 7.424, 1.961]], "Si": [[3.251, 10.359, 6.698], [5.255, 9.543, 4.274], [2.718, 1.591, 0.105], [1.76, 5.862, 3.427], [8.376, 6.692, 5.694], [10.493, 4.76, 5.177], [2.58, 8.896, 2.807], [1.961, 0.354, 4.247], [5.449, 10.841, 7.243], [9.865, 6.183, 2.868], [7.417, 7.649, 3.066], [4.127, 4.519, 4.386], [6.021, 0.171, 1.834], [1.481, 7.964, 8.091], [5.342, 2.813, 0.462], [7.194, 3.608, 9.243], [9.114, 4.008, 0.517], [8.345, 6.362, 9.729], [10.911, 2.094, 9.738], [8.63, 1.503, 1.981], [6.162, 6.242, 7.879], [7.943, 1.831, 6.98], [8.687, 2.41, 4.825], [3.876, 9.779, 0.201], [9.43, 8.284, 1.031], [5.332, 5.673, 1.873], [4.306, 8.479, 8.451], [10.243, 9.958, 9.556], [9.472, 8.245, 7.927], [6.469, 4.359, 6.311], [2.072, 5.357, 6.389], [3.738, 1.829, 2.71]]}}, "structure_relaxed_by_dft": {"cubic_cell_side_angstrom": 10.965, "positions_angstrom": {"Ca": [[6.144, 7.907, 0.086], [2.307, 6.77, 0.513], [0.345, 5.089, 8.569], [0.512, 1.741, 6.557], [4.113, 2.927, 8.31], [0.607, 2.845, 2.41], [7.539, 0.438, 9.7], [8.179, 10.243, 5.383]], "N": [[8.548, 6.692, 3.897], [5.205, 1.685, 1.801], [4.809, 9.899, 5.849], [0.129, 5.733, 3.931], [6.996, 0.477, 7.22], [8.271, 4.69, 10.149], [0.047, 8.97, 8.268], [2.845, 8.969, 7.693], [6.854, 6.045, 6.242], [6.183, 4.429, 8.058], [10.07, 0.639, 9.6], [2.74, 5.43, 4.808], [8.79, 8.178, 6.382], [9.265, 1.313, 5.994], [7.478, 3.095, 5.839], [6.337, 2.479, 10.145], [5.398, 9.96, 0.833], [6.93, 6.947, 9.118], [4.003, 0.703, 7.492], [2.408, 1.672, 1.709]], "O": [[1.022, 1.636, 4.33], [8.622, 7.236, 0.095], [9.568, 6.723, 8.669], [8.202, 8.729, 2.072], [9.809, 3.516, 4.353], [6.514, 8.399, 4.176], [3.522, 0.664, 3.87], [1.538, 9.977, 3.411], [4.958, 4.097, 5.716], [0.726, 4.313, 6.138], [9.588, 5.05, 1.708], [10.93, 2.945, 8.358], [1.999, 7.404, 2.959], [1.942, 10.769, 5.826], [9.431, 5.5, 6.119], [2.724, 9.095, 1.194], [3.721, 3.197, 3.581], [3.231, 0.118, 10.504], [10.152, 1.195, 1.935], [1.317, 6.771, 6.869], [1.579, 7.001, 9.387], [4.015, 8.492, 10.078], [4.679, 6.988, 7.855], [4.019, 8.872, 3.478], [10.261, 9.319, 0.129], [7.577, 0.419, 1.305], [4.412, 6.58, 0.962], [10.455, 3.272, 10.906], [6.674, 6.654, 1.985], [6.055, 10.687, 3.441], [3.83, 2.757, 10.668], [8.213, 2.918, 1.295], [5.024, 5.451, 3.438], [2.722, 4.592, 7.613], [8.092, 1.625, 3.552], [1.918, 5.006, 2.077], [1.509, 1.93, 10.053], [5.61, 4.271, 1.128], [8.196, 2.584, 8.403], [5.531, 9.552, 8.356], [8.729, 9.353, 8.983], [10.437, 7.447, 1.963]], "Si": [[3.253, 10.357, 6.699], [5.248, 9.519, 4.276], [2.704, 1.575, 0.097], [1.766, 5.855, 3.421], [8.361, 6.699, 5.689], [10.485, 4.768, 5.164], [2.564, 8.894, 2.803], [1.951, 0.356, 4.245], [5.469, 10.82, 7.229], [9.868, 6.197, 2.864], [7.412, 7.631, 3.058], [4.125, 4.509, 4.39], [6.019, 0.169, 1.841], [1.471, 7.974, 8.089], [5.332, 2.8, 0.468], [7.186, 3.594, 9.246], [9.105, 4.01, 0.531], [8.333, 6.355, 9.713], [10.886, 2.096, 9.727], [8.627, 1.49, 1.997], [6.15, 6.234, 7.868], [7.956, 1.82, 6.981], [8.691, 2.413, 4.827], [3.875, 9.767, 0.197], [9.423, 8.294, 1.025], [5.329, 5.667, 1.871], [4.301, 8.466, 8.449], [10.224, 9.964, 9.541], [9.442, 8.256, 7.912], [6.468, 4.348, 6.312], [2.071, 5.355, 6.384], [3.725, 1.826, 2.71]]}}, "run_times": ["melt and quench on the learned potential PET-MAD-S 1.6, 6 runs (102 to 104 atoms): 4,209 to 10,156 s each on 4 vCPUs (AMD EPYC, Intel Xeon).", "r²SCAN+rVV10 relaxation in VASP, 6 runs (102 to 104 atoms): 443 to 1,367 s each on 16 vCPUs (AMD EPYC, Intel Xeon).", "r²SCAN response to a field in VASP, 4 runs (102 to 104 atoms): 739 to 1,281 s each on 16 vCPUs (AMD EPYC, Intel Xeon).", "r²SCAN+rVV10 force constants in VASP, 4 runs (102 to 104 atoms): 474 to 710 s each on 16 vCPUs (AMD EPYC, Intel Xeon).", "r²SCAN+rVV10 elastic constants in VASP, 6 runs (102 to 104 atoms): 681 to 1,133 s each on 16 vCPUs (AMD EPYC, Intel Xeon).", "HSE06 levels in VASP, 4 runs (102 to 104 atoms): 100 to 192 s each on 16 vCPUs (AMD EPYC, Intel Xeon).", "r²SCAN optical spectrum in VASP, 4 runs (102 to 104 atoms): 403 to 828 s each on 16 vCPUs (AMD EPYC, Intel Xeon)."]}